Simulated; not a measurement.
{"material": "amorphous Si₄O₅N₂", "defect": "interstitial Cu", "method": "These results are calculated by density functional theory, in the hybrid HSE06 unless a key names another functional. The film is modelled by 6 periodic cells, with no surface, which were chosen from 32 for a low energy, a wide gap and few dangling bonds. First learned NEP potentials quenched them from the melt at about 4 K/ps and a chosen density, with springs against gas molecules, and the learned PET-MAD-S 1.6 annealed those. r²SCAN then aged each by keeping whichever of over 100 local disturbances lowered it, and r²SCAN+rVV10 relaxed it to zero stress. Plain r²SCAN then relaxed its atoms once more. Each site is a random hollow of a cell. The film only relaxes about the defect, and isn't melted or annealed with it, so an impurity that was there during growth may be bonded otherwise. The search can move the defect by a bond or more, and to another place at each charge. Our plane-wave PAW DFT code relaxed each charge at fixed volume and spin, first in r²SCAN (500 eV) from distorted starts and from the neighbouring charges' structures, and then in HSE06 (450 eV) from the best of those, at the k-point (¼, ¼, ¼), with Γ too for the band edges. Spin–orbit coupling and zero-point motion are left out. Charged cells have Kumagai and Oba's correction, and vertical levels that of Gake et al., both in our own code, with the film's dielectric constants from perturbation theory in r²SCAN, at Γ in one to three of its cells.", "known_error": "In our tests, mostly on vacancies, H and main-group guests in oxides and nitrides, a site's thermodynamic level in HSE06 moved by 0.05 eV in VASP at the same structures (root mean square), by 0.2 in a cell four times as large, and by 0.2 with 60% more starts, which moved a mean of six sites by 0.1. Most hardly moved, and a few by 1 eV or more. Those starts moved HSE06's vertical levels by 0.4 eV, and formation energies in both HSE06 and r²SCAN by 0.2, apart from two sites in Si₃N₄. Where we compared them, HSE06's gaps of such cells lay from about 1.5 eV under measured ones (SiO₂ and AlN) to about 1 over (Nb₂O₅), so whether a level near an edge is in a real film's gap isn't settled.", "check_against_measurements": "We found no measured level of an identified defect in an amorphous nitride. In HSE06, eleven vertical levels in amorphous oxides were 0.9 eV from measured absorption, photoemission and detrapping energies (root mean square), which misses our bar of 0.6, though an absorption also has the attraction that these leave out. The error in a change was 1.2 eV, against 2.1 for predicting none. HSE06's thermodynamic levels in two silicate glasses failed against redox potentials in melts: under 80% of pairs were in order, and changes were worse than predicting none. A melt compensates each charge and these cells don't, and the errors follow the defect's charge, by about 1 eV for each unit.", "warnings": ["Some of these results are doubtful; see the notes after them."], "definitions": "A level is the Fermi level at which two relaxed charges are equal in energy, whatever barrier lies between them. A vertical level keeps the atoms of its first charge, and has no attraction between electron and hole. Each method's edges are its own highest filled and lowest empty levels of the same cell with nothing added. They can be tail states, and they and the film's own traps can lie on the miscoordinated atoms that a fast quench leaves. U is the level at which a charge gains an electron less that at which it loses one. It is given only at sites where every carrier is on or beside the defect, and the spin on the Cu changes in both steps with no bond between anions made or broken, so its mean needn't be the difference of the mean levels. A carrier counts as spread if under about half of it lies in a sphere of 15 atoms' volume. So small a cell can't hold a shallow, hydrogen-like state. A state with no unpaired electron is spin-restricted. Each method has its own state of each charge, which is the lowest that it found, except that one with a spread carrier has to be 0.7 eV lower to count, and one with a carrier trapped elsewhere 0.5 eV. Charges that weren't tried can be lower, as the film itself can trap further carriers. A bond is any contact within 0.45 Å of the covalent radii's sum that no third atom bridges at over 80°. Formation energies have the Fermi level at the method's own valence edge, and exchange atoms with fcc Cu. They leave out what the glass itself gained, where undoing the defect shows a gain. If the Cu held all the change, its formal valence would be the charge.", "charges_tried": ["+2", "+1", "0", "−1"], "charges_left_out_as_too_large_for_the_cell": ["+3"], "sites": 6, "levels": [{"charges": "+2/+1", "above_valence_edge_in_hse06_ev": {"mean": -0.32, "standard_deviation": 0.26, "sites": 6}, "below_conduction_edge_in_hse06_ev": {"mean": 5.77, "standard_deviation": 0.18, "sites": 6}, "above_valence_edge_by_site_in_hse06_ev": [-0.09, -0.45, -0.57, -0.33, -0.56, 0.08], "above_valence_edge_in_r2scan_ev": {"mean": -0.7, "standard_deviation": 0.24, "sites": 6}, "notes_on_hse06": ["At 5 of the 6 sites it lies below the valence edge, so charge +2 is at best metastable."]}, {"charges": "+1/0", "above_valence_edge_in_hse06_ev": {"mean": 3.62, "standard_deviation": 0.52, "sites": 6}, "below_conduction_edge_in_hse06_ev": {"mean": 1.83, "standard_deviation": 0.42, "sites": 6}, "above_valence_edge_by_site_in_hse06_ev": [4.08, 3.14, 3.82, 4.22, 2.92, 3.57], "above_valence_edge_where_all_carriers_are_on_or_beside_the_defect_in_hse06_ev": {"mean": 3.64, "standard_deviation": 0.58, "sites": 5}, "above_valence_edge_in_r2scan_ev": {"mean": 2.81, "standard_deviation": 0.51, "sites": 6}, "notes_on_hse06": ["At 1 of the 6 sites the spin changes on the atoms beside the Cu, and hardly on the Cu itself.", "At 1 of the 6 sites a carrier lies mainly on the film's atoms beyond the defect's first neighbours at charge 0, in a trap that the film has anyway or that the defect made."]}, {"charges": "0/−1", "above_valence_edge_in_hse06_ev": {"mean": 2.88, "standard_deviation": 0.92, "sites": 6}, "below_conduction_edge_in_hse06_ev": {"mean": 2.57, "standard_deviation": 0.82, "sites": 6}, "above_valence_edge_by_site_in_hse06_ev": [2.59, 1.86, 2.45, 3.36, 2.56, 4.49], "above_valence_edge_where_all_carriers_are_on_or_beside_the_defect_in_hse06_ev": {"mean": 2.56, "standard_deviation": 0.54, "sites": 5}, "above_valence_edge_in_r2scan_ev": {"mean": 2.18, "standard_deviation": 0.96, "sites": 6}, "notes_on_hse06": ["At 1 of the 6 sites the spin changes on the atoms beside the Cu, and hardly on the Cu itself.", "At 1 of the 6 sites a carrier lies mainly on the film's atoms beyond the defect's first neighbours at charge 0 and −1, in a trap that the film has anyway or that the defect made."]}, {"charges": "+1/−1", "above_valence_edge_in_hse06_ev": {"mean": 3.25, "standard_deviation": 0.59, "sites": 6}, "below_conduction_edge_in_hse06_ev": {"mean": 2.2, "standard_deviation": 0.47, "sites": 6}, "above_valence_edge_by_site_in_hse06_ev": [3.33, 2.5, 3.14, 3.79, 2.74, 4.03], "above_valence_edge_where_all_carriers_are_on_or_beside_the_defect_in_hse06_ev": {"mean": 3.1, "standard_deviation": 0.51, "sites": 5}, "above_valence_edge_in_r2scan_ev": {"mean": 2.49, "standard_deviation": 0.6, "sites": 6}, "notes_on_hse06": ["At 1 of the 6 sites a carrier lies mainly on the film's atoms beyond the defect's first neighbours at charge −1, in a trap that the film has anyway or that the defect made."]}], "vertical_levels": [{"from_charge": "+2", "to_charge": "+1", "above_valence_edge_in_hse06_ev": {"mean": 0.9, "standard_deviation": 0.41, "sites": 6}, "below_conduction_edge_in_hse06_ev": {"mean": 4.56, "standard_deviation": 0.11, "sites": 6}, "above_valence_edge_by_site_in_hse06_ev": [1.29, 0.78, 0.43, 1.21, 0.41, 1.25]}, {"from_charge": "+1", "to_charge": "+2", "above_valence_edge_in_hse06_ev": {"mean": -1.31, "standard_deviation": 0.39, "sites": 3}, "below_conduction_edge_in_hse06_ev": {"mean": 6.59, "standard_deviation": 0.07, "sites": 3}, "above_valence_edge_by_site_in_hse06_ev": [null, null, -1.61, null, -1.45, -0.87], "notes_on_hse06": ["At 3 of the 6 sites there is no value, as a carrier lay away from the defect, the orbital nearest the gap wasn't the defect's, the changed state wasn't found on it, or a calculation failed. The mean leaves such sites out.", "At 3 of the 6 sites it lies within the valence band."]}, {"from_charge": "+1", "to_charge": "0", "above_valence_edge_in_hse06_ev": {"mean": 5.4, "sites": 1}, "below_conduction_edge_in_hse06_ev": {"mean": 0.54, "sites": 1}, "above_valence_edge_by_site_in_hse06_ev": [5.4, null, null, null, null, null], "notes_on_hse06": ["At 5 of the 6 sites there is no value, as a carrier lay away from the defect, the orbital nearest the gap wasn't the defect's, the changed state wasn't found on it, or a calculation failed. The mean leaves such sites out."]}, {"from_charge": "0", "to_charge": "+1", "above_valence_edge_in_hse06_ev": {"mean": 1.43, "standard_deviation": 1.17, "sites": 5}, "below_conduction_edge_in_hse06_ev": {"mean": 3.97, "standard_deviation": 0.96, "sites": 5}, "above_valence_edge_by_site_in_hse06_ev": [2.83, 0.34, 1.98, 1.92, 0.08, null], "notes_on_hse06": ["At 1 of the 6 sites there is no value, as a carrier lay away from the defect, the orbital nearest the gap wasn't the defect's, the changed state wasn't found on it, or a calculation failed. The mean leaves such sites out."]}, {"from_charge": "0", "to_charge": "−1", "above_valence_edge_in_hse06_ev": {"mean": 4.97, "standard_deviation": 0.99, "sites": 4}, "below_conduction_edge_in_hse06_ev": {"mean": 0.52, "standard_deviation": 0.66, "sites": 4}, "above_valence_edge_by_site_in_hse06_ev": [6.24, 4.04, null, 5.24, 4.35, null], "notes_on_hse06": ["At 1 of the 6 sites it lies within the conduction band.", "At 2 of the 6 sites there is no value, as a carrier lay away from the defect, the orbital nearest the gap wasn't the defect's, the changed state wasn't found on it, or a calculation failed. The mean leaves such sites out."]}, {"from_charge": "−1", "to_charge": "0", "above_valence_edge_in_hse06_ev": {"mean": 0.94, "standard_deviation": 0.59, "sites": 4}, "below_conduction_edge_in_hse06_ev": {"mean": 4.33, "standard_deviation": 0.36, "sites": 4}, "above_valence_edge_by_site_in_hse06_ev": [null, 0.77, 0.53, 1.81, 0.64, null], "notes_on_hse06": ["At 2 of the 6 sites there is no value, as a carrier lay away from the defect, the orbital nearest the gap wasn't the defect's, the changed state wasn't found on it, or a calculation failed. The mean leaves such sites out."]}], "u_by_charge_in_hse06_ev": {"+1": {"mean": 3.95, "standard_deviation": 0.51, "sites": 4}, "0": {"mean": -1.0, "standard_deviation": 0.51, "sites": 4}}, "states_in_hse06": [{"charge": "+2", "sites_by_where_its_carriers_lie": {"on or beside the defect": 6}, "sites_where_it_is_the_lowest_of_the_charges_tried_somewhere_in_the_gap": 1, "sites_by_unpaired_electrons": {"1": 6}, "sites_by_element_with_most_spin": {"Cu": 5, "N": 1}, "spin_on_the_added_Cu_where_the_state_has_unpaired_electrons": {"mean": 0.65, "standard_deviation": 0.15, "sites": 6}, "bonds_of_the_added_Cu": {"O": {"mean_number": 2.8, "mean_length_angstrom": 2.04}, "N": {"mean_number": 1.0, "mean_length_angstrom": 2.05}}, "formation_energy_in_r2scan_ev": {"mean": 1.05, "standard_deviation": 0.53, "sites": 6}}, {"charge": "+1", "sites_by_where_its_carriers_lie": {"on or beside the defect": 6}, "sites_where_it_is_the_lowest_of_the_charges_tried_somewhere_in_the_gap": 6, "sites_by_unpaired_electrons": {"0": 6}, "bonds_of_the_added_Cu": {"O": {"mean_number": 1.8, "mean_length_angstrom": 2.08}, "N": {"mean_number": 0.8, "mean_length_angstrom": 2.14}}, "formation_energy_in_r2scan_ev": {"mean": 0.35, "standard_deviation": 0.35, "sites": 6}}, {"charge": "0", "sites_by_where_its_carriers_lie": {"on or beside the defect": 5, "some trapped elsewhere in the film": 1}, "sites_where_it_is_the_lowest_of_the_charges_tried_somewhere_in_the_gap": 1, "sites_by_unpaired_electrons": {"1": 6}, "sites_by_element_with_most_spin": {"Cu": 3, "Si": 3}, "the_guests_spin_and_bonds_are_of": "the 5 of these sites with no carrier elsewhere", "spin_on_the_added_Cu_where_the_state_has_unpaired_electrons": {"mean": 0.38, "standard_deviation": 0.23, "sites": 5}, "bonds_of_the_added_Cu": {"O": {"mean_number": 1.4, "mean_length_angstrom": 2.1}, "N": {"mean_number": 0.6, "mean_length_angstrom": 2.14}, "Si": {"mean_number": 0.6, "mean_length_angstrom": 2.32}}, "formation_energy_in_r2scan_ev": {"mean": 3.16, "standard_deviation": 0.31, "sites": 6}}, {"charge": "−1", "sites_by_where_its_carriers_lie": {"on or beside the defect": 5, "some trapped elsewhere in the film": 1}, "sites_where_it_is_the_lowest_of_the_charges_tried_somewhere_in_the_gap": 6, "sites_by_unpaired_electrons": {"0": 6}, "the_guests_spin_and_bonds_are_of": "the 5 of these sites with no carrier elsewhere", "bonds_of_the_added_Cu": {"Si": {"mean_number": 1.0, "mean_length_angstrom": 2.19}, "O": {"mean_number": 0.8, "mean_length_angstrom": 2.0}, "N": {"mean_number": 0.2, "mean_length_angstrom": 2.09}}, "formation_energy_in_r2scan_ev": {"mean": 5.34, "standard_deviation": 0.95, "sites": 6}}], "film": {"cells": 6, "atoms_in_a_cell": {"N": 20, "O": 50, "Si": 40}, "atoms_of_all_its_cells_by_number_of_bonds_in_r2scan": {"N": {"2": 3, "3": 117}, "O": {"2": 298, "3": 2}, "Si": {"3": 1, "4": 239}}, "density_in_r2scan_rvv10_g_per_cm3": 2.5, "static_dielectric_constant_in_r2scan": 4.69, "electronic_dielectric_constant_in_r2scan": 2.55, "gap_in_hse06_ev": 5.45, "gap_in_r2scan_ev": 4.48, "cells_found_to_trap_one_hole_stably_with_nothing_added_in_hse06": "6 of 6", "level_of_that_hole_above_valence_edge_in_hse06_ev": {"mean": 0.21, "standard_deviation": 0.18, "sites": 6}, "cells_found_to_trap_one_electron_stably_with_nothing_added_in_hse06": "6 of 6", "level_of_that_electron_above_valence_edge_in_hse06_ev": {"mean": 4.62, "standard_deviation": 0.86, "sites": 6}}, "notes_on_the_results": {"warnings": ["HSE06 often shares a hole between two O in silica, as at five of our six sites of Al there, where spin resonance finds it on one."]}, "run_times": ["a batch of r²SCAN relaxations in our DFT code, 150 runs (110 to 111 atoms): 12 to 946 s each on 16 vCPUs (AMD EPYC, Intel Xeon).", "a batch of r²SCAN single points in our DFT code, 6 runs (110 atoms): 8 to 16 s each on 16 vCPUs (AMD EPYC).", "a batch of HSE06 relaxations in our DFT code, 40 runs (110 to 111 atoms): 51 to 670 s each on 16 vCPUs (AMD EPYC).", "a batch of HSE06 single points in our DFT code, 12 runs (110 to 111 atoms): 26 to 6,035 s each on 16 vCPUs (AMD EPYC)."]}